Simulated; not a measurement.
{"formula": "Ra2OsO6", "space_group": "Fm-3m", "property": "Mössbauer parameters", "of": {"nucleus": "189Os"}, "method": {"name": "r²SCAN", "program": "dft", "known_error": "In our tests its isomer shifts missed 5 measured ones by 0.18 mm/s on average, of a range of 5.3."}, "notes": ["The parameters are for atoms at rest. They are calculated with harder PAW data than usual. Velocities are for the γ ray of 36.2 keV.", "The isomer shift is against a source of ¹⁸⁹Ir, from the density at the nucleus by a straight line that is fitted to the measured shifts of 5 sites. So few sites, none of them in an alloy, make the known error itself unsure, and three of them are complex ions, which we calculated in salts of our own choice.", "The values leave out spin–orbit coupling.", "The remaining notes are on the crystal's structure and ground state.", "Nearly all the compounds of Ra from which the hull is built are copies of like elements' compounds, so a missing competing phase is likelier than usual.", "The gap in r²SCAN is typically 20 to 30% too narrow, by our tests."], "values": {"sites": {"Os": {"isomer_shift_mm_per_s": -2.94, "quadrupole_coupling_mm_per_s": 0}}}, "structure": {"cell": {"a": 8.4}, "sites": [["Ra", "8c", 0.25, 0.25, 0.25], ["Os", "4a", 0, 0, 0], ["O", "24e", 0.2202, 0, 0]], "relaxed_in": "r²SCAN", "starting_structure": "a guess, made by putting other elements into another crystal's structure, with its cell estimated from like compounds, by learned potentials and a fit to DFT's volumes"}, "ground_state": {"method": "r²SCAN", "program": "dft", "energy_above_hull_meV_per_atom": 0, "magnetic_order": "none"}, "notes_on_the_results": {"notes": ["By Löwdin's projections, Os's d orbitals hold 5.39 electrons. These counts move charge from anions to cations, so they compare only between sites with like neighbours, and to about 0.03 electron."]}, "run_times": {"this_property": ["r²SCAN single point with electric field gradients (9 atoms, 7×7×7 k-mesh, 800 eV cutoff): 14 s on 4 vCPUs (Intel Xeon).", "r²SCAN single point (9 atoms, 7×7×7 k-mesh): 6 s on 4 vCPUs (AMD EPYC).", "Together these used 80 vCPU-seconds."]}}